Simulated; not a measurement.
{"formula": "TiOs", "space_group": "Pm-3m", "property": "relaxed structure and ground state", "method": {"name": "revPBE", "program": "dft", "in_general": "The crystal is relaxed with density functional theory in a plane-wave PAW code, using revPBE, a GGA functional, with spin. DFT starts from a learned potential's guess (PET-MAD or PET-OMat) where that lies near the starting structure, and from the starting structure too where the guess goes far. A few collinear magnetic orders are tried wherever a moment survives, and the relaxation keeps the starting symmetry unless such an order lowers it. All this is at 0 K, for perfectly ordered crystals, without zero-point energy, spin–orbit coupling, a Hubbard U or long-range dispersion forces."}, "values": {"volume_Å3_per_atom": 14.99, "density_g_per_cm3": 13.19, "formation_energy_eV_per_atom": -0.694, "band_gap_eV": 0.0, "magnetic_order": "none"}, "structure": {"cell": {"a": 3.106}, "sites": [["Ti", "1a", 0, 0, 0], ["Os", "1b", 0.5, 0.5, 0.5]], "relaxed_in": "revPBE", "starting_structure": "a measured one from the Crystallography Open Database", "before_relaxation": {"space_group": "Pm-3m", "cell": {"a": 3.08}, "sites": [["Ti", "1a", 0, 0, 0], ["Os", "1b", 0.5, 0.5, 0.5]]}}, "measured": ["Measured at an unlisted temperature: a = 3.080 Å (Russian Metallurgy, page 147, 1971; COD 1537945). The relaxed volume is 2.5% larger."], "notes_on_the_results": {"notes": ["Relaxed TiOs: space group Pm-3m, 2 atoms in the primitive cell, 14.99 Å³ per atom, 13.19 g/cm³", "Neighbours: Ti has 8 Os at 2.69 Å and 6 Ti at 3.11 Å. Os has 8 Ti at 2.69 Å and 6 Os at 3.11 Å.", "Formation energy: −0.694 eV per atom, from hcp Ti (space group P6_3/mmc) and hcp Os (space group P6_3/mmc).", "Magnetism: no moments. No lower state came from starting with parallel spins.", "Band gap (revPBE): none, so it is a metal. Its electrons could fill whole bands, but these overlap the next by at least 1.30 eV. The density of states at the Fermi level, averaged over about 0.1 eV, is 0.19 per eV per atom."]}, "run_times": {"this_calculation": ["revPBE single point, 4 runs (2 atoms): from 6 s (500 k-points, spin-polarised) to 7 s (2,048 k-points, spin-polarised, light settings) on 4 vCPUs (Intel Xeon), summing to 25 s.", "revPBE relaxation, 2 runs (2 atoms): 5 s (3,456 k-points, 5 steps) and 11 s (6,750 k-points, 4 steps) on 4 vCPUs (Intel Xeon).", "revPBE single point with band energies (2 atoms, 1,458 k-points, bands at 231 k-points): 7 s on 4 vCPUs (Intel Xeon).", "Together these used 3.2 vCPU-minutes."]}}